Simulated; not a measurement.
{"formula": "Pd7PtCu4", "space_group": "P-1", "property": "plasma frequency and Fermi velocity", "method": {"name": "r²SCAN", "program": "The DFT code and BoltzTraP2 26.3.1", "known_error": "In our tests on 28 metals, its plasma frequencies missed the measured ones by 13% in the median and were mostly too high, most of all in the magnets Fe and FeSn, at 1.7 and 2.6 times the measured."}, "notes": ["The sums over the Fermi surface are at 300 K, without spin–orbit coupling. The plasma frequency is Drude's, unscreened. All electrons are taken to have one mean free path λ, which isn't calculated. Correlations that make electrons heavier are left out."], "caution": "Some of these results are doubtful; see the notes after them.", "structure": {"cell": {"a": 4.706, "b": 5.38, "c": 7.112, "alpha": 78.94, "beta": 71.4, "gamma": 89.84}, "sites": [["Pd", "1a", 0, 0, 0], ["Pd", "2i", 0.1714, 0.4148, 0.3425], ["Pd", "2i", 0.3283, 0.8371, 0.6581], ["Pd", "2i", 0.4987, 0.2486, 0.9974], ["Pt", "1c", 0, 0.5, 0], ["Cu", "2i", 0.1668, 0.9156, 0.3346], ["Cu", "2i", 0.3334, 0.3333, 0.6665]], "relaxed_in": "r²SCAN", "starting_structure": "a calculated one from the Alexandria database"}, "values": {"plasma_frequency_eV": 4.15, "rms_fermi_velocity_1e5_m_per_s": 2.83, "resistivity_times_mean_free_path_1e-16_ohm_m2": 9.94, "lowest_plasma_frequency_eV": 3.6, "highest_plasma_frequency_eV": 4.83, "resistivity_times_mean_free_path_along_best_axis_1e-16_ohm_m2": 7.62, "resistivity_times_mean_free_path_along_worst_axis_1e-16_ohm_m2": 12.7}, "ground_state": {"method": "r²SCAN", "program": "dft", "energy_above_hull_meV_per_atom": 23, "magnetic_order": "none"}, "notes_on_the_results": {"notes": ["The plasma frequency is 4.83 eV at 23° from [11−1], 3.91 at 13° from [1−1−1] and 3.60 at 19° from a, with a root mean square of 4.15. On their own k-mesh, these sums have 1.14 states per eV and atom at the Fermi level.", "The resistivity times λ is 7.62 × 10⁻¹⁶ Ω m² at 18° from [11−1], 10.9 at 9° from [1−1−1] and 12.7 at 22° from a, with a harmonic mean of 9.94.", "A check of the slopes at some points suggests that the interpolation makes the plasma frequency about 5% too low."]}, "run_times": {"this_property": ["r²SCAN single point with band energies, 41 runs (12 atoms, 280 k-points): from 24 s (bands at 242 k-points) to 42 s (bands at 660 k-points) on 16 vCPUs (AMD EPYC), summing to 22 min.", "BoltzTraP2, band interpolation and Boltzmann transport, 3 runs (12 atoms): from 11 s (11 bands, 242 irreducible k-points) to 41 s (12 bands, 1,924 irreducible k-points) on 4 vCPUs (AMD EPYC), summing to 66 s.", "BoltzTraP2, band interpolation and Boltzmann transport, 2 runs (12 atoms, 12 bands): 64 s (5,475 irreducible k-points) and 13 min (15,842 irreducible k-points) on 32 vCPUs (AMD EPYC).", "Together these used 14 vCPU-hours."]}}